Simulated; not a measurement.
{"series": "CH3C(CH3)C(CH3)CH3*, on the clean faces of conductors", "what_changes": "the face", "about": "These values are gathered from the members' own records, and the series may have further members that aren't given here. A pair of members is compared in the methods that have both. The methods disagree on it if two put it in opposite orders, each by more than any stated margin, and it's otherwise too close to tell if one is within that margin. Signs are counted likewise. A percentage is null where the mean size is within the margin. Agreement between methods doesn't show that they're right.", "quantities": [{"quantity": "the energy of CH3C(CH3)C(CH3)CH3(g) → CH3C(CH3)C(CH3)CH3*, in eV", "methods_and_checks": ["Plane-wave PAW DFT. rev-vdW-DF2 made the structures and vibrations, from starts that learned potentials proposed, and r²SCAN+rVV10, optB88-vdW and RPBE are single points on those structures. optB88-vdW is close kin to rev-vdW-DF2, so their agreement shows little, and RPBE has no dispersion, so it binds large fragments too weakly. A star marks what is adsorbed. Each fragment is alone in its cell on a clean face, where a film that grows is crowded and rough. Energies are electronic, with no zero-point energy unless they say so. Against 9 binding energies of H, O and small molecules on Ru, Rh and Ir, derived from measurements, the mean absolute error was 0.33 eV (29% of the mean size) in rev-vdW-DF2, 0.49 (43%) in r²SCAN+rVV10, 0.33 (29%) in optB88-vdW and 0.29 (25%) in RPBE. In rev-vdW-DF2, all of them were too strong. RPBE's error is mostly that of NH₃ and two alkanes, which it binds too weakly or not at all. In rev-vdW-DF2, 7 differences between them of over 0.2 eV (0.61 on average) were 25% off, and 100% had the right sign. So rev-vdW-DF2 missed our pass mark (0.2 eV and 25%, with differences under 50% off and 85% right in sign). Trends between faces are barely tested. No measured case had a halogen, a precursor or a large ligand, or was on Mo or a compound."], "members": [{"member": "CsCl-type RuSi(110)", "rev-vdW-DF2": -0.77, "r²SCAN+rVV10": -0.89, "optB88-vdW": -0.78, "RPBE": 0.79}, {"member": "Ru(0001)", "rev-vdW-DF2": -1.19, "r²SCAN+rVV10": -1.58, "optB88-vdW": -1.15, "RPBE": 0.68}, {"member": "Ru(10-11)", "rev-vdW-DF2": -1.48, "r²SCAN+rVV10": -1.83, "optB88-vdW": -1.47, "RPBE": 0.26}, {"member": "Ru(10-15)", "rev-vdW-DF2": -1.94, "r²SCAN+rVV10": -2.31, "optB88-vdW": -1.93, "RPBE": -0.36}, {"member": "RuAl(100)", "rev-vdW-DF2": -0.64, "r²SCAN+rVV10": -0.45, "optB88-vdW": -0.76, "RPBE": 0.57}, {"member": "RuAl(110)", "rev-vdW-DF2": -1.18, "r²SCAN+rVV10": -1.35, "optB88-vdW": -1.16, "RPBE": 0.38}], "agreement": {"margin": 0.05, "all methods but RPBE": {"on_each_member's_sign": {"agree": 6, "disagree": 0}, "on_each_pair's_order": {"agree": 13, "disagree": 0, "too_close_to_tell": 2}}, "all methods": {"on_each_member's_sign": {"agree": 1, "disagree": 5}, "on_each_pair's_order": {"agree": 12, "disagree": 3}}, "r²SCAN+rVV10 against rev-vdW-DF2": {"on_each_member's_sign": {"agree": 6, "disagree": 0}, "on_each_pair's_order": {"agree": 14, "disagree": 0, "too_close_to_tell": 1}, "mean_difference": -0.202, "mean_absolute_difference_as_percent_of_the_mean_size": 22.1, "mean_absolute_difference_in_changes_between_members_as_percent_of_their_mean_size": 44.3}, "optB88-vdW against rev-vdW-DF2": {"on_each_member's_sign": {"agree": 6, "disagree": 0}, "on_each_pair's_order": {"agree": 13, "disagree": 0, "too_close_to_tell": 2}, "mean_difference": -0.00833, "mean_absolute_difference_as_percent_of_the_mean_size": 2.9, "mean_absolute_difference_in_changes_between_members_as_percent_of_their_mean_size": 10.3}, "RPBE against rev-vdW-DF2": {"on_each_member's_sign": {"agree": 1, "disagree": 5}, "on_each_pair's_order": {"agree": 12, "disagree": 2, "too_close_to_tell": 1}, "mean_difference": 1.59, "mean_absolute_difference_as_percent_of_the_mean_size": 132.2, "mean_absolute_difference_in_changes_between_members_as_percent_of_their_mean_size": 44.7}}}]}